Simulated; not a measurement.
{"formula": "K2WCl6", "space_group": "C2/m", "property": "refractive index and optical absorption", "method": {"name": "r²SCAN+U+rVV10 by independent particles, moved to HSE06's gap, without excitons, local fields, phonons or spin–orbit coupling", "program": "dft", "known_error": "We have no test on magnets, and in our tests on 54 other crystals with direct gaps over 1.2 eV, it missed the refractive index measured below the gap by 3% on average."}, "notes": ["Those differ slightly, which adds to the error of any difference between the runs, and can by itself fail a check.", "In a magnet one shift for all transitions is crude, and those within an ion's own shell, which colour many such crystals, are missing. If p, d or f levels of W form a band edge, spin–orbit coupling mixes them, which can brighten a weak or forbidden transition, though not one that parity forbids, and can shrink the spread between polarisations.", "Spin–orbit coupling, which is left out, may change the gap and this spectrum.", "The onsets share the error of HSE06's gap. In our one test on a magnet of a 4d or 5d metal HSE06's gap was about 2 eV wider than the measured one, and in 44 magnetic insulators of 3d metals it missed by 0.7 eV on average.", "The remaining notes are on the crystal's structure and ground state.", "The magnetic orders were compared without spin–orbit coupling, which is strong on W, and can change which is lowest.", "r²SCAN+U+rVV10 can choose the wrong magnetic order, or give one to a crystal that really has none.", "With a U, an order of the d orbitals can distort a crystal far more than it really does."], "caution": "The crystal's structure or ground state is in some doubt; see the notes after the results.", "structure": {"cell": {"a": 11.805, "b": 6.932, "c": 7.177, "beta": 126.92}, "sites": [["K", "4i", 0.2476, 0, 0.7411], ["W", "2a", 0, 0, 0], ["Cl", "4i", 0.2487, 0, 0.299], ["Cl", "8j", 0.029, 0.2426, 0.7924]], "relaxed_in": "r²SCAN+U+rVV10 (U = 3 eV on W)", "starting_structure": "a calculated one from the Materials Project"}, "values": {"refractive_index_at_long_wavelengths": 1.91, "electronic_permittivity": 3.66, "refractive_index_at_589_nm": 2.0, "refractive_index_at_589_nm_by_polarisation": {"at 39° from c": 1.96, "at 40° from b": 1.99, "nearly perpendicular to the bc plane": 2.04}, "birefringence_at_long_wavelengths": 0.041, "birefringence_at_589_nm": 0.071, "abbe_number": null, "onset_of_direct_absorption_at_1_per_μm_eV": 1.53, "onset_above_band_gap_eV": 0.22, "onset_of_direct_absorption_at_10_per_μm_eV": 2.9, "direct_absorption_at_589_nm_per_μm": 0, "efficiency_of_an_ideal_solar_cell_0.5_μm_thick_by_direct_absorption_percent": 9.5}, "ground_state": {"method": "r²SCAN+U+rVV10", "program": "dft", "energy_above_hull_meV_per_atom": 0, "magnetic_order": "antiferromagnetic"}, "notes_on_the_results": {"notes": ["Every transition is moved down by 0.31 eV, which makes the least direct gap 1.51 eV, as in HSE06. The band gap in HSE06 is 1.30 eV, and without phonons nothing is absorbed between the two.", "The transition across r²SCAN+U+rVV10's least direct gap is forbidden or nearly so: its Kane energy 2|p|²/m is under 0.01 eV. The first transition at that point whose mean Kane energy is 1 eV or more lies 2.34 eV higher.", "Some polarisation reaches 1 per μm at 1.51 eV, and each has done so by 2.47 eV. But they don't all reach it at once until 2.76 eV.", "Up to 9 eV, the mean ε₂, smoothed, has 7 peaks, of which the lowest in energy and the most prominent are 1.4 at 3.0 eV, 1.9 at 4.8 eV, 3.3 at 6.4 eV and 2.7 at 7.3 eV.", "The mean index rises by 0.1303 from 656 to 486 nm, for an Abbe number of 7.7, which doesn't count, since the crystal absorbs at or near those wavelengths.", "Sunlight (AM1.5G) offers 35.7 mA/cm² above the band gap of 1.30 eV, of which a film 500 nm thick on a mirror, with no reflection at its front, absorbs 10.6 by direct transitions. With only the radiative loss of a perfect absorber with that gap, a film's efficiency would be 9.5%.", "The remaining notes are on the crystal's structure and ground state.", "The crystal's relaxation began in space group Fm-3m with 9 atoms in the primitive cell, and didn't keep that symmetry.", "The gap in r²SCAN+U+rVV10 may be too narrow, but a U on Mo or W can also open a gap in a crystal that is really a metal."]}, "run_times": {"this_property": ["HSE06 single point with band energies (18 atoms, 18 k-points, bands at 7 k-points, spin-polarised): 84 s on 16 vCPUs (AMD EPYC).", "PBEsol+U single point, 2 runs (18 atoms, 8 k-points, spin-polarised): 7 to 12 s each on 4 vCPUs.", "PBEsol+U search for the lowest filling of the orbitals (18 atoms, 8 k-points, spin-polarised, light settings): 65 s on 4 vCPUs (Intel Xeon).", "HSE06 single point with band energies (18 atoms, 18 k-points, bands at 7 k-points, spin-polarised): 12 min on 16 vCPUs (AMD EPYC).", "r²SCAN+U+rVV10 single point with independent-particle optics, 2 runs (18 atoms, 96 k-points, spin-polarised): 52 s (1 k-point for the optics, 42 empty bands) and 24 min (95 empty bands) on 16 vCPUs (AMD EPYC).", "Together these used 10 vCPU-hours."]}}